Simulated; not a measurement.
{"formula": "V6PdSi", "space_group": "Pm-3", "property": "magnetic moments under pressure", "method": {"name": "r²SCAN, from cells of slightly less and more volume with the shape and atoms relaxed, at 0 K", "program": "dft", "known_error": "In our tests of r²SCAN on three strongly magnetic metals, the net moment's fall with pressure was within 12% of the measured one in two of them, but three times too small in YFe₂, and in 29 crystals whose d ln m/d ln V was 1 or more, another meta-GGA found no magnetic order in half, and typically differed by a factor of two in the rest."}, "caution": "The crystal's structure or ground state is in some doubt; see the notes after the results.", "values": {"log_moment_slope_with_log_volume": 2.6, "hydrostatic_bulk_modulus_GPa": 206}, "structure": {"cell": {"a": 4.734}, "sites": [["V", "6f", 0.2546, 0, 0.5], ["Pd", "1a", 0, 0, 0], ["Si", "1b", 0.5, 0.5, 0.5]], "relaxed_in": "r²SCAN", "starting_structure": "a calculated one from the Open Quantum Materials Database"}, "ground_state": {"method": "r²SCAN", "program": "dft", "energy_above_hull_meV_per_atom": 32, "magnetic_order": "ferromagnetic", "kind_of_order_is_decided_in_this_method": false}, "notes_on_the_results": {"notes": ["With 2% less and more volume (steps of 0.02 in ln V), and the shape and atoms relaxed, in the same magnetic order, the pressure changes by +4.29 and −3.94 GPa, which is a bulk modulus of 206 GPa.", "The integral of the spin density's size, which is 0.31 μB per atom, changes by −5.22% when squeezed and by +5.19% when stretched, so d ln m/d ln V is 2.60. The net moment changes by −0.125 and +0.124 μB per formula unit.", "The remaining notes are on the crystal's structure and ground state.", "The magnetic order is undecided, since the lowest states are too close to rank with confidence. DFT often gives a metal weak moments that the real one lacks, so this one's may not be real."]}, "run_times": {"this_property": ["r²SCAN relaxation in a fixed cell, 3 runs (8 atoms, 864 k-points, spin-polarised, 1 step): 6 to 9 s each on 16 vCPUs, summing to 23 s."]}}